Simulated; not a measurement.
{"material": "Ta₂Ni on AlN(10-10)", "family": "contacts to nitride semiconductors", "design": {"semiconductor": "AlN", "face": "(10-10)", "contact": "Ta2Ni"}, "name": "Ta₂Ni on AlN(10-10)", "semiconductor": "AlN", "semiconductor_face": "(10-10)", "contact": "Ta2Ni", "contact_structure": "relaxed from COD 1524530", "contact_space_group": "I4/mcm", "spin": "none, so any magnetic order is left out", "terminating_element": null, "segregated_element": null, "method": "Periodic cells of alternating semiconductor and contact, each with two interfaces and its own orientation of the contact, which takes the strain. The learned potential PET-MAD chose each cell's endings and arrangement. Our DFT code then relaxed all but the semiconductor's middle in r²SCAN (PAW, 480 eV). A barrier joins r²SCAN's Fermi level to the bulk's HSE06 band edges through the electrostatic potential in that middle, with spin–orbit coupling in the valence edge. It and the interface energy are means of the cell's two interfaces. The interface energy is against the bulk semiconductor and the strained contact, whose strain energy is the learned potential's, at the chemical potentials given, which are in the middle of any range that is left free, and against the pure element for any added atoms. That with no reservoir has each cell at the potentials that favour it least, of those that the two crystals allow. A relaxation has settled once its forces are under 0.12 eV/Å and the next step promises under 0.03 eV, or once they are under 0.35 eV/Å and two steps have gained under 0.03 eV.", "check_against_measurements": {"summary": "This method failed its comparison with measurements on such contacts. Against published electron barriers of 13 contacts on GaN and AlN, it was 1.16 eV off (root mean square), though studies of n-type and p-type layers differ by more than that among themselves. Within one study, the difference between two contacts was 1.00 eV off, which is worse than the 0.42 eV of predicting none. AlGaN₂, BN, most compounds and interface energies are unchecked. That comparison came before the search was made to favour stoichiometric faces, and a rerun of most of its cases was still worse than predicting none. The calculated gaps of GaN and AlN are 3.15 and 5.61 eV, against a measured 3.43 (Liu et al., MRS Proceedings) and 6.02 (Physical Review B 82, 075208, 2010). So these values are this method's, and aren't known to be a real contact's.", "properties": {}}, "notes": ["with one cell, the barrier is that of the arrangement found, and another search could give a different one", "every interface is clean and at 0 K; the search lets the outer 3 to 4 Å of each crystal mix, which for a reactive metal can take up most or all of the contact, as that may be only 11 Å thick", "the search is short and can miss the lowest arrangement, and the barriers have no image lowering or band bending", "the k-mesh is shifted to leave out the zone's centre, so states at a band's very edge aren't sampled; a negative barrier means that the Fermi level lies in the band, and its size is rough", "VASP supplied the band edges' small steps from the k-mesh to the true extrema, and the spin–orbit shift", "in choosing the cells, any more or less N than a stoichiometric face has was priced at whichever end of the semiconductor's range of chemical potentials favours it least"], "electron_barrier_eV": 2.53, "hole_barrier_eV": 3.08, "hse06_band_gap_eV": 5.61, "interface_energy_J_per_m2": 2.22, "interface_energy_with_no_reservoir_J_per_m2": 2.36, "values_are": "means over the cells", "cells_without_a_result": 0, "barrier_standard_error_eV": 0.27, "barrier_standard_error_is": "from the 0.27 eV by which such a contact's cells usually scatter", "chemical_potentials_against_the_elements_eV": {"Al": -1.63, "N": -1.63, "Ta": -0.19, "Ni": -0.38}, "cells": [{"contact_face": "(100)", "contact_strains_percent": [2.7, 0.4], "area_angstrom2": 30.9, "formula": "Al33N33Ni10Ta17", "electron_barrier_eV": 2.53, "hole_barrier_eV": 3.08, "interface_energy_J_per_m2": 2.22, "rough_electron_barriers_at_the_semiconductors_upper_and_lower_faces_from_the_field_in_its_middle_eV": [2.47, 2.58], "k_mesh": [6, 4, 1], "largest_force_eV_per_angstrom": 0.104, "relaxation_settled": true, "thickest_mixed_layer_angstrom": 0.1, "contact_atoms": 27, "contact_atoms_over_3.6_angstrom_from_the_semiconductors": 16, "structure_from_the_learned_potential": {"lattice_angstrom": [[0.0, 4.974, 0.0], [-6.212, 0.0, 0.0], [-1.699, 0.018, 36.048]], "species": ["Ta", "Ta", "Ni", "Ni", "Ta", "Ni", "Ta", "Ta", "Al", "N", "Al", "N", "N", "Al", "N", "Al", "Al", "N", "N", "Al", "N", "N", "Al", "Al", "Al", "N", "Al", "N", "Al", "N", "Al", "N", "Al", "N", "Al", "N", "Al", "N", "Al", "N", "Al", "N", "Al", "N", "Al", "N", "Al", "N", "Al", "N", "Al", "N", "Al", "N", "Al", "N", "Al", "N", "Al", "N", "Al", "N", "Al", "N", "Al", "N", "Al", "N", "N", "Al", "Al", "N", "Ni", "Al", "N", "Ta", "Ta", "Ni", "Ni", "Ta", "Ta", "Ta", "Ta", "Ni", "Ni", "Ta", "Ta", "Ta", "Ta", "Ni", "Ni", "Ta", "Ta"], "cartesian_positions_angstrom": [[-3.195, 0.41, -15.991], [-1.284, 2.897, -15.871], [-5.269, 1.65, -14.892], [-5.26, 4.136, -14.872], [-1.302, 0.407, -14.002], [-3.817, 0.452, -13.478], [-3.056, 2.9, -13.372], [-0.225, 2.888, -13.096], [-3.086, 5.013, -11.262], [-3.107, 3.089, -11.274], [-0.024, 0.073, -11.228], [-6.202, 3.118, -11.122], [-4.655, 0.604, -10.343], [-4.632, 2.493, -10.311], [-1.572, 0.61, -10.296], [-1.581, 2.496, -10.3], [-4.657, 4.98, -8.515], [-4.647, 3.083, -8.536], [-1.565, 3.084, -8.526], [-1.558, 4.979, -8.494], [-6.21, 0.598, -7.633], [-3.112, 0.598, -7.624], [-6.21, 2.497, -7.624], [-3.108, 2.494, -7.607], [0.002, 0.014, -5.822], [0.0, 3.088, -5.842], [-3.107, 0.012, -5.817], [-3.106, 3.088, -5.831], [-1.553, 2.501, -4.931], [-1.553, 0.602, -4.931], [-4.659, 2.501, -4.931], [-4.659, 0.602, -4.931], [-4.659, 0.014, -3.138], [-4.659, 3.089, -3.138], [-1.553, 0.014, -3.138], [-1.553, 3.089, -3.138], [0.0, 2.501, -2.242], [0.0, 0.602, -2.242], [-3.106, 2.501, -2.242], [-3.106, 0.602, -2.242], [-3.106, 0.014, -0.448], [-3.106, 3.089, -0.448], [0.0, 0.014, -0.448], [0.0, 3.089, -0.448], [-4.659, 2.501, 0.448], [-4.659, 0.602, 0.448], [-1.553, 2.501, 0.448], [-1.553, 0.602, 0.448], [-1.553, 0.014, 2.242], [-1.553, 3.089, 2.242], [-4.659, 0.014, 2.242], [-4.659, 3.089, 2.242], [-3.106, 2.501, 3.138], [-3.106, 0.602, 3.138], [0.0, 2.501, 3.138], [0.0, 0.602, 3.138], [0.0, 0.014, 4.931], [0.0, 3.089, 4.931], [-3.106, 0.014, 4.931], [-3.106, 3.089, 4.931], [-1.545, 2.492, 5.791], [-1.54, 0.602, 5.834], [-4.669, 2.494, 5.808], [-4.671, 0.6, 5.852], [-1.517, 4.988, 7.615], [-1.532, 3.102, 7.6], [-4.682, 4.999, 7.645], [-4.698, 3.105, 7.656], [-3.081, 0.622, 8.386], [-3.082, 2.486, 8.402], [-0.044, 2.498, 8.547], [-0.012, 0.612, 8.633], [-4.436, 3.064, 10.194], [-3.081, 0.398, 10.247], [-0.151, 3.158, 10.402], [-6.082, 0.239, 10.77], [-2.009, 2.928, 11.221], [-4.067, 1.625, 12.052], [-4.016, 4.208, 12.146], [-1.798, 0.442, 12.893], [-6.085, 2.892, 12.933], [-2.926, 2.907, 14.123], [-4.945, 0.437, 14.145], [-0.827, 4.156, 15.018], [-0.828, 1.669, 15.029], [-2.924, 0.428, 16.054], [-4.934, 2.912, 16.038], [-1.801, 2.916, 17.125], [-6.057, 0.423, 17.127], [-3.923, 1.684, 18.097], [-3.923, 4.144, 18.096], [-6.074, 2.917, 19.082], [-1.8, 0.426, 19.104]]}, "structure_relaxed_in_r2scan": {"lattice_angstrom": [[0.0, 4.974, 0.0], [-6.212, 0.0, 0.0], [-1.676, -0.027, 36.126]], "species": ["Ta", "Ta", "Ni", "Ni", "Ta", "Ni", "Ta", "Ta", "Al", "N", "Al", "N", "N", "Al", "N", "Al", "Al", "N", "N", "Al", "N", "N", "Al", "Al", "Al", "N", "Al", "N", "Al", "N", "Al", "N", "Al", "N", "Al", "N", "Al", "N", "Al", "N", "Al", "N", "Al", "N", "Al", "N", "Al", "N", "Al", "N", "Al", "N", "Al", "N", "Al", "N", "Al", "N", "Al", "N", "Al", "N", "Al", "N", "Al", "N", "Al", "N", "N", "Al", "Al", "N", "Ni", "Al", "N", "Ta", "Ta", "Ni", "Ni", "Ta", "Ta", "Ta", "Ta", "Ni", "Ni", "Ta", "Ta", "Ta", "Ta", "Ni", "Ni", "Ta", "Ta"], "cartesian_positions_angstrom": [[-3.246, 0.425, -15.948], [-1.348, 2.939, -15.856], [-5.31, 1.675, -14.924], [-5.308, 4.176, -14.889], [-1.321, 0.442, -13.953], [-3.87, 0.5, -13.466], [-3.027, 2.946, -13.318], [-0.215, 2.907, -13.09], [-3.062, 5.034, -11.268], [-3.103, 3.099, -11.256], [-0.037, 0.101, -11.275], [-6.203, 3.133, -11.104], [-4.654, 0.616, -10.351], [-4.637, 2.499, -10.321], [-1.564, 0.623, -10.273], [-1.57, 2.501, -10.3], [-4.657, 4.986, -8.543], [-4.644, 3.088, -8.53], [-1.561, 3.09, -8.512], [-1.555, 4.984, -8.504], [-6.204, 0.601, -7.628], [-3.113, 0.601, -7.622], [-6.206, 2.5, -7.631], [-3.106, 2.497, -7.614], [0.003, 0.014, -5.831], [0.001, 3.088, -5.836], [-3.109, 0.013, -5.828], [-3.106, 3.089, -5.826], [-1.553, 2.501, -4.931], [-1.553, 0.602, -4.931], [-4.659, 2.501, -4.931], [-4.659, 0.602, -4.931], [-4.659, 0.014, -3.138], [-4.659, 3.089, -3.138], [-1.553, 0.014, -3.138], [-1.553, 3.089, -3.138], [0.0, 2.501, -2.242], [0.0, 0.602, -2.242], [-3.106, 2.501, -2.242], [-3.106, 0.602, -2.242], [-3.106, 0.014, -0.448], [-3.106, 3.089, -0.448], [0.0, 0.014, -0.448], [0.0, 3.089, -0.448], [-4.659, 2.501, 0.448], [-4.659, 0.602, 0.448], [-1.553, 2.501, 0.448], [-1.553, 0.602, 0.448], [-1.553, 0.014, 2.242], [-1.553, 3.089, 2.242], [-4.659, 0.014, 2.242], [-4.659, 3.089, 2.242], [-3.106, 2.501, 3.138], [-3.106, 0.602, 3.138], [0.0, 2.501, 3.138], [0.0, 0.602, 3.138], [0.0, 0.014, 4.931], [0.0, 3.089, 4.931], [-3.106, 0.014, 4.931], [-3.106, 3.089, 4.931], [-1.546, 2.499, 5.826], [-1.538, 0.602, 5.835], [-4.669, 2.495, 5.809], [-4.669, 0.603, 5.836], [-1.515, 4.993, 7.641], [-1.535, 3.101, 7.631], [-4.679, 4.997, 7.648], [-4.708, 3.109, 7.589], [-3.082, 0.63, 8.4], [-3.128, 2.506, 8.43], [-0.011, 2.508, 8.567], [-0.0, 0.616, 8.638], [-4.39, 3.022, 10.32], [-3.133, 0.366, 10.263], [-0.111, 3.136, 10.421], [-6.047, 0.246, 10.805], [-1.984, 2.918, 11.274], [-4.036, 1.592, 12.134], [-3.995, 4.207, 12.237], [-1.752, 0.422, 12.93], [-6.071, 2.876, 12.99], [-2.949, 2.88, 14.156], [-4.972, 0.421, 14.22], [-0.842, 4.137, 15.088], [-0.844, 1.648, 15.102], [-2.925, 0.414, 16.09], [-4.933, 2.891, 16.066], [-1.817, 2.899, 17.201], [-6.072, 0.407, 17.217], [-3.935, 1.658, 18.171], [-3.93, 4.133, 18.166], [-6.066, 2.896, 19.129], [-1.808, 0.418, 19.171]]}}], "notes_on_the_results": {"notes": ["the search could add or remove atoms at the chemical potentials given, as if from a reservoir, and the interface energy includes what that gained; had the two crystals been their only source, with pure elements left over, the same cells would give 2.36 J/m², or less if those elements reacted in turn"]}, "run_times": ["structure search with the learned potential PET-MAD, 2 runs (93 to 151 atoms): 429 to 864 s each on 16 vCPUs (AMD EPYC).", "r²SCAN relaxation in our DFT code (93 atoms): 119 s on 16 vCPUs (AMD EPYC).", "r²SCAN single point in our DFT code (93 atoms): 396 s on 16 vCPUs (AMD EPYC)."]}